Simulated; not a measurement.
{"series": "A molecule breaks one of a surface atom's bonds (the proton's relay: none; the surface: Si(100)-(2×1), with one Cl on each dimer atom; the site: 1; the bond: to *SiCl (a dimer bond); the atom's end groups: Cl; the atom's bonds to the solid: 3; the reacting element: Sn)", "what_changes": "the etchant", "about": "These values are gathered from the members' own records, and the series may have further members that aren't given here. A pair of members is compared in the methods that have both. The methods disagree on it if two put it in opposite orders, each by more than any stated margin, and it's otherwise too close to tell if one is within that margin. Signs are counted likewise. A percentage is null where the mean size is within the margin. Agreement between methods doesn't show that they're right.", "quantities": [{"quantity": "the adsorption energy, in eV", "methods_and_checks": [{"for": ["Cl₂"], "about": "Plane-wave PAW DFT on slabs in VASP 6.6.1, with no zero-point terms. A learned potential proposed the structures, r²SCAN+rVV10 converged them, and any other method is a single point on those. Where 17 saddles from the same search were set against experiments, mostly for small molecules on silicon and metals, r²SCAN+rVV10's energy from the gas was off by 0.38 eV on average (70% of their mean size), and too low in 16. Against seven measured activation energies of eliminations from silanes, halodisilanes and germanes in the gas, r²SCAN+rVV10 with zero-point terms was off by 0.18 eV on average (8%), and missed our mark on the changes between like reactions (0.28 eV off, or about 100% of their mean size). On those molecules ωB97M-V (7%) and CCSD(T) (5%) met our marks. The highest step of one atom's removal didn't predict the measured activation energies of eight whole etches of Si and SiO₂, and missed our mark. Three of those, all by halogens or their atoms, had a stage for which no path to a stable product was found, and the other five were off by 0.8 eV on average (about 80%). These checks, and any counts of repeated searches, are from calculations in our DFT code, another code. The quickest 26 of 28 steps that were searched afresh in both codes had the same sort of outcome, though in one a search found only a part of the path. Their r²SCAN+rVV10 barriers and other energies differed by a mean 0.018 eV (under 2%), and by at most 0.05 eV but for two reaction energies (0.13 and 0.28 eV), whose searches probably found different products. The other 2 weren't compared. RPBE has no dispersion term, so can put a state that dispersion binds, as it does a large adsorbed molecule, far too high. The methods' agreement is therefore also counted without it."}, {"for": ["HCl"], "about": "Plane-wave PAW DFT on slabs in VASP 6.6.1, with no zero-point terms. A learned potential proposed the structures, r²SCAN+rVV10 converged them, and any other method is a single point on those. Where 17 saddles from the same search were set against experiments, mostly for small molecules on silicon and metals, r²SCAN+rVV10's energy from the gas was off by 0.38 eV on average (70% of their mean size), and too low in 16. Against seven measured activation energies of eliminations from silanes, halodisilanes and germanes in the gas, r²SCAN+rVV10 with zero-point terms was off by 0.18 eV on average (8%), and missed our mark on the changes between like reactions (0.28 eV off, or about 100% of their mean size). On those molecules ωB97M-V (7%) and CCSD(T) (5%) met our marks. The highest step of one atom's removal didn't predict the measured activation energies of eight whole etches of Si and SiO₂, and missed our mark. Three of those, all by halogens or their atoms, had a stage for which no path to a stable product was found, and the other five were off by 0.8 eV on average (about 80%). These checks, and any counts of repeated searches, are from calculations in our DFT code, another code. The quickest 26 of 28 steps that were searched afresh in both codes had the same sort of outcome, though in one a search found only a part of the path. Their r²SCAN+rVV10 barriers and other energies differed by a mean 0.018 eV (under 2%), and by at most 0.05 eV but for two reaction energies (0.13 and 0.28 eV), whose searches probably found different products. The other 2 weren't compared. RPBE has no dispersion term, so can put a state that dispersion binds, as it does a large adsorbed molecule, far too high. The methods' agreement is therefore also counted without it. A value “on a cluster” is a hybrid's on the slab, corrected to the named method on a cluster that is cut from it, and so isn't independent of that hybrid's."}], "members": [{"member": "Cl₂", "note": "Its own record lists a doubt. One of its states has no gap, and so no true spin state.", "r²SCAN+rVV10": -0.25, "HSE06-D3(BJ)": -0.23, "rev-vdW-DF2": -0.25, "RPBE": 0.13}, {"member": "HCl", "r²SCAN+rVV10": -0.2, "HSE06-D3(BJ)": -0.21, "rev-vdW-DF2": -0.19, "RPBE": 0.02, "ωB97M-V on a cluster": -0.18}], "agreement": {"margin": 0.03, "all methods but RPBE and ωB97M-V on a cluster": {"on_each_member's_sign": {"agree": 2, "disagree": 0}, "on_each_pair's_order": {"agree": 0, "disagree": 0, "too_close_to_tell": 1}}, "all methods": {"on_each_member's_sign": {"agree": 0, "disagree": 1, "too_close_to_tell": 1}, "on_each_pair's_order": {"agree": 0, "disagree": 1}}, "HSE06-D3(BJ) against r²SCAN+rVV10": {"on_each_member's_sign": {"agree": 2, "disagree": 0}, "on_each_pair's_order": {"agree": 0, "disagree": 0, "too_close_to_tell": 1}, "mean_difference": 0.005, "mean_absolute_difference_as_percent_of_the_mean_size": 6.7, "mean_absolute_difference_in_changes_between_members_as_percent_of_their_mean_size": 60.0}, "rev-vdW-DF2 against r²SCAN+rVV10": {"on_each_member's_sign": {"agree": 2, "disagree": 0}, "on_each_pair's_order": {"agree": 1, "disagree": 0}, "mean_difference": 0.005, "mean_absolute_difference_as_percent_of_the_mean_size": 2.2, "mean_absolute_difference_in_changes_between_members_as_percent_of_their_mean_size": 20.0}, "RPBE against r²SCAN+rVV10": {"on_each_member's_sign": {"agree": 0, "disagree": 1, "too_close_to_tell": 1}, "on_each_pair's_order": {"agree": 0, "disagree": 1}, "mean_difference": 0.3, "mean_absolute_difference_as_percent_of_the_mean_size": 133.3, "mean_absolute_difference_in_changes_between_members_as_percent_of_their_mean_size": 320.0}}}, {"quantity": "the reaction energy, in eV", "methods_and_checks": [{"for": ["Cl₂"], "about": "Plane-wave PAW DFT on slabs in VASP 6.6.1, with no zero-point terms. A learned potential proposed the structures, r²SCAN+rVV10 converged them, and any other method is a single point on those. Where 17 saddles from the same search were set against experiments, mostly for small molecules on silicon and metals, r²SCAN+rVV10's energy from the gas was off by 0.38 eV on average (70% of their mean size), and too low in 16. Against seven measured activation energies of eliminations from silanes, halodisilanes and germanes in the gas, r²SCAN+rVV10 with zero-point terms was off by 0.18 eV on average (8%), and missed our mark on the changes between like reactions (0.28 eV off, or about 100% of their mean size). On those molecules ωB97M-V (7%) and CCSD(T) (5%) met our marks. The highest step of one atom's removal didn't predict the measured activation energies of eight whole etches of Si and SiO₂, and missed our mark. Three of those, all by halogens or their atoms, had a stage for which no path to a stable product was found, and the other five were off by 0.8 eV on average (about 80%). These checks, and any counts of repeated searches, are from calculations in our DFT code, another code. The quickest 26 of 28 steps that were searched afresh in both codes had the same sort of outcome, though in one a search found only a part of the path. Their r²SCAN+rVV10 barriers and other energies differed by a mean 0.018 eV (under 2%), and by at most 0.05 eV but for two reaction energies (0.13 and 0.28 eV), whose searches probably found different products. The other 2 weren't compared. RPBE has no dispersion term, so can put a state that dispersion binds, as it does a large adsorbed molecule, far too high. The methods' agreement is therefore also counted without it."}, {"for": ["HCl"], "about": "Plane-wave PAW DFT on slabs in VASP 6.6.1, with no zero-point terms. A learned potential proposed the structures, r²SCAN+rVV10 converged them, and any other method is a single point on those. Where 17 saddles from the same search were set against experiments, mostly for small molecules on silicon and metals, r²SCAN+rVV10's energy from the gas was off by 0.38 eV on average (70% of their mean size), and too low in 16. Against seven measured activation energies of eliminations from silanes, halodisilanes and germanes in the gas, r²SCAN+rVV10 with zero-point terms was off by 0.18 eV on average (8%), and missed our mark on the changes between like reactions (0.28 eV off, or about 100% of their mean size). On those molecules ωB97M-V (7%) and CCSD(T) (5%) met our marks. The highest step of one atom's removal didn't predict the measured activation energies of eight whole etches of Si and SiO₂, and missed our mark. Three of those, all by halogens or their atoms, had a stage for which no path to a stable product was found, and the other five were off by 0.8 eV on average (about 80%). These checks, and any counts of repeated searches, are from calculations in our DFT code, another code. The quickest 26 of 28 steps that were searched afresh in both codes had the same sort of outcome, though in one a search found only a part of the path. Their r²SCAN+rVV10 barriers and other energies differed by a mean 0.018 eV (under 2%), and by at most 0.05 eV but for two reaction energies (0.13 and 0.28 eV), whose searches probably found different products. The other 2 weren't compared. RPBE has no dispersion term, so can put a state that dispersion binds, as it does a large adsorbed molecule, far too high. The methods' agreement is therefore also counted without it. A value “on a cluster” is a hybrid's on the slab, corrected to the named method on a cluster that is cut from it, and so isn't independent of that hybrid's."}], "members": [{"member": "Cl₂", "note": "Its own record lists a doubt. One of its states has no gap, and so no true spin state. It's to the lowest product found. In the lowest product one of the etchant's atoms bridges two others.", "r²SCAN+rVV10": -2.03, "HSE06-D3(BJ)": -1.88, "rev-vdW-DF2": -1.89, "RPBE": -0.46}, {"member": "HCl", "r²SCAN+rVV10": 0.1, "HSE06-D3(BJ)": 0.2, "rev-vdW-DF2": 0.13, "RPBE": 1.02, "ωB97M-V on a cluster": 0.15}], "agreement": {"margin": 0.03, "all methods but RPBE and ωB97M-V on a cluster": {"on_each_member's_sign": {"agree": 2, "disagree": 0}, "on_each_pair's_order": {"agree": 1, "disagree": 0}}, "all methods": {"on_each_member's_sign": {"agree": 2, "disagree": 0}, "on_each_pair's_order": {"agree": 1, "disagree": 0}}, "HSE06-D3(BJ) against r²SCAN+rVV10": {"on_each_member's_sign": {"agree": 2, "disagree": 0}, "on_each_pair's_order": {"agree": 1, "disagree": 0}, "mean_difference": 0.125, "mean_absolute_difference_as_percent_of_the_mean_size": 11.7, "mean_absolute_difference_in_changes_between_members_as_percent_of_their_mean_size": 2.3}, "rev-vdW-DF2 against r²SCAN+rVV10": {"on_each_member's_sign": {"agree": 2, "disagree": 0}, "on_each_pair's_order": {"agree": 1, "disagree": 0}, "mean_difference": 0.085, "mean_absolute_difference_as_percent_of_the_mean_size": 8.0, "mean_absolute_difference_in_changes_between_members_as_percent_of_their_mean_size": 5.2}, "RPBE against r²SCAN+rVV10": {"on_each_member's_sign": {"agree": 2, "disagree": 0}, "on_each_pair's_order": {"agree": 1, "disagree": 0}, "mean_difference": 1.24, "mean_absolute_difference_as_percent_of_the_mean_size": 116.9, "mean_absolute_difference_in_changes_between_members_as_percent_of_their_mean_size": 30.5}}}]}